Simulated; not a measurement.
{"formula": "Cu3SiS4", "space_group": "Pmn2_1", "property": "Bader charges", "method": {"name": "r²SCAN, with Bader's analysis of the density", "program": "our DFT code", "known_error": "In our tests on over 100 crystals, our DFT code's and VASP's mean charges of an element differed by 0.01 e in the median, and by about 0.3 e at most, in perchlorates, where our DFT code's match a calculation with all the electrons."}, "notes": ["A Bader charge is not an oxidation state: in a salt it's usually smaller, and in an alloy it also counts how the atoms share the space.", "Our own script averages the atoms' charges, and gives any maximum of the density on a bond between two like atoms of a non-metal or metalloid to those atoms.", "Electrons between the atoms, as in an electride, count as an atom's unless the density has a maximum there."], "values": {"mean_charges_e": {"Cu": 0.6, "Si": 2.61, "S": -1.1}, "mean_basin_volumes_Å3": {"Cu": 13.2, "Si": 6.2, "S": 23.4}}, "structure": {"cell": {"a": 7.235, "b": 6.311, "c": 6.103}, "sites": [["Cu", "2a", 0, 0.1536, 0], ["Cu", "4b", 0.2491, 0.3285, 0.4995], ["Si", "2a", 0, 0.8288, 0.5074], ["S", "2a", 0, 0.1491, 0.629], ["S", "2a", 0, 0.8256, 0.1547], ["S", "4b", 0.2423, 0.6699, 0.6269]], "relaxed_in": "r²SCAN", "starting_structure": "a calculated one from the Open Quantum Materials Database"}, "ground_state": {"method": "r²SCAN", "program": "our DFT code", "energy_above_hull_meV_per_atom": 0, "magnetic_order": "none"}, "run_times": {"this_property": ["Our DFT code, r²SCAN single point with Bader charges (16 atoms, 300 k-points): 29 s on 16 vCPUs (AMD EPYC)."]}}